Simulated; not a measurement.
{"formula": "Ta8Mn", "space_group": "I4/mmm", "property": "magnetic moments under pressure", "method": {"name": "r²SCAN, from cells of slightly less and more volume with the shape and atoms relaxed, at 0 K", "program": "dft", "known_error": "In our tests of r²SCAN on three strongly magnetic metals, the net moment's fall with pressure was within 12% of the measured one in two of them, but three times too small in YFe₂, and in 29 crystals whose d ln m/d ln V was 1 or more, another meta-GGA found no magnetic order in half, and typically differed by a factor of two in the rest."}, "notes": ["The values leave out spin–orbit coupling.", "The remaining notes are on the crystal's structure and ground state.", "r²SCAN can give a metal moments that are too large, or that the real one lacks, and can choose the wrong order."], "structure": {"cell": {"a": 9.731, "c": 3.324}, "sites": [["Ta", "8h", 0.3359, 0.3359, 0], ["Ta", "8i", 0.3311, 0, 0], ["Mn", "2a", 0, 0, 0]], "relaxed_in": "r²SCAN", "starting_structure": "a calculated one from the Alexandria database"}, "values": {"log_moment_slope_with_log_volume": 3.34, "hydrostatic_bulk_modulus_GPa": 165}, "ground_state": {"method": "r²SCAN", "program": "dft", "energy_above_hull_meV_per_atom": 62, "magnetic_order": "ferromagnetic"}, "notes_on_the_results": {"notes": ["With 2% less and more volume (steps of 0.02 in ln V), and the shape and atoms relaxed, in the same magnetic order, the pressure changes by +3.29 and −3.30 GPa, which is a bulk modulus of 165 GPa. Each 1% of volume changes a by 0.26% and c by 0.48%.", "The integral of the spin density's size, which is 0.48 μB per atom, changes by −8.03% when squeezed and by +5.33% when stretched, so d ln m/d ln V is 3.34. The net moment changes by −0.287 and +0.172 μB per formula unit."]}, "run_times": {"this_property": ["r²SCAN relaxation in a fixed cell, 7 runs (9 atoms, 648 k-points, spin-polarised): from 17 s (1 step) to 29 s (3 steps) on 16 vCPUs (AMD EPYC), summing to 2.6 min."]}}